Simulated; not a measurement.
{"formula": "Sr2Al3Si", "space_group": "R-3m", "property": "electric field gradients and quadrupole couplings", "method": {"name": "r²SCAN", "program": "dft", "known_error": "In our tests on 74 crystals, 83 quadrupole couplings of various elements lay typically 10% from the measured ones, and within 25% four times in five, though small ones can be far off."}, "notes": ["The gradients are for atoms at rest. Vzz is the tensor's principal value of largest size. A coupling is the size of eQVzz/h, for the isotope's tabulated quadrupole moment Q (Stone, IAEA, INDC(NDS)-0833, 2021)."], "caution": "Some of these results are doubtful; see the notes after them.", "structure": {"cell": {"a": 5.666, "c": 14.505}, "sites": [["Sr", "6c", 0, 0, 0.3735], ["Al", "9d", 0.5, 0, 0.5], ["Si", "3a", 0, 0, 0]], "relaxed_in": "r²SCAN", "starting_structure": "a guess, made by putting other elements into a known structure and scaling its cell"}, "values": {"sites": {"Sr": {"Vzz_1e21_V_per_m2": -2.33, "asymmetry": 0.0, "isotope": "87Sr", "quadrupole_coupling_size_MHz": 17.2, "highest_NQR_line_MHz": 2.87}, "Al": {"Vzz_1e21_V_per_m2": 1.81, "asymmetry": 0.6, "Vzz_axis": "towards a neighbouring Si", "isotope": "27Al", "quadrupole_coupling_size_MHz": 6.43, "highest_NQR_line_MHz": 1.82}, "Si": {"Vzz_1e21_V_per_m2": 3.3, "asymmetry": 0.0}}}, "ground_state": {"method": "r²SCAN", "program": "dft", "energy_above_hull_meV_per_atom": 97, "magnetic_order": "none"}, "notes_on_the_results": {"notes": ["By Löwdin's projections, Al's p orbital along the axis of Vzz holds 0.61 electrons, and the two across it 0.75 each on average. These counts move charge from anions to cations, so they compare only between sites with like neighbours, and to about 0.03 electron. In our tests an imbalance of under 0.2 electron followed the gradient poorly.", "At Sr and Si, a coarser mesh of k-points may change the gradient by up to a quarter, or by 0.04 × 10²¹ V/m² where it is small.", "The remaining notes are on the crystal's structure and ground state.", "Another structure of this formula, one from Alexandria in space group Pmm2, lies 83 meV per atom below the crystal."]}, "run_times": {"this_property": ["r²SCAN single point with electric field gradients (6 atoms, 15×15×15 k-mesh): 7 s on 16 vCPUs (AMD EPYC).", "r²SCAN single point with electric field gradients (6 atoms, 11×11×11 k-mesh): 7 s on 4 vCPUs (AMD EPYC).", "r²SCAN single point (6 atoms, 9×9×9 k-mesh): 7 s on 4 vCPUs (AMD EPYC).", "Together these used 2.8 vCPU-minutes."]}}